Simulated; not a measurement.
{"formula": "CsLiN2H4S2O6", "space_group": "P-1", "property": "relaxed structure and formation energy", "method": {"name": "r²SCAN", "program": "dft", "known_error": "On oxides and halides in our tests, it missed measured formation enthalpies by 0.07 eV per atom and volumes by 1% on average. Its competing phases and elements may have used any of our builds. Put on one zero, their energies agreed within 0.13 meV per atom in nine of ten, but about one magnetic run in fifty ended in another state."}, "notes": ["The hull is built from a list of measured and predicted phases of these elements, in the same method. Most of those were relaxed by a learned potential and then loosely by DFT, which in a few left the potential's cell as it was.", "The formation energy leaves out zero-point energy, which matters with so much hydrogen, and in our tests those of compounds rich in N–H bonds lay 0.06 to 0.19 eV per atom below their measured enthalpies.", "A label such as N1 counts that element's sites, in the structure's order.", "Our list of phases has no other structure of this formula, so none was compared.", "The gap in r²SCAN is typically 20 to 30% too narrow, by our tests."], "values": {"formation_energy_eV_per_atom": -1.245, "energy_above_hull_meV_per_atom": 73, "cohesive_energy_eV_per_atom": 4.0, "band_gap_eV": 6.18, "gap_is_direct": false, "least_direct_gap_eV": 6.2, "density_g_per_cm3": 2.71, "volume_Å3_per_atom": 12.7, "magnetic_order": "none", "dimensions_of_bonding": 3, "is_polar": false, "nearest_neighbours_Å": {"N–H": 1.02, "S–O": 1.45, "Li–O": 1.92, "Cs–O": 3.13}, "neighbours": {"Cs": "10 O at 3.13 to 3.61 Å and 1 N at 3.53 Å [1 more O at 4.08 Å]", "Li": "4 O (2 at 1.92, 1 at 1.95 and 1 at 1.96 Å) [LiO₄ tetrahedron, angles 101 to 122°]", "N1": "2 H at 1.02 Å (111° apart) and 1 S at 1.65 Å", "N2": "2 H at 1.02 and 1.03 Å (110° apart), 1 S at 1.65 Å and 1 Cs at 3.53 Å", "H1": "1 N at 1.02 Å, facing 1 O at 2.12 Å (N–H···O 161°)", "H2": "1 N at 1.03 Å, facing 1 N at 2.10 Å (N–H···N 163°)", "H3 and H4": "1 N at 1.02 Å, facing 1 O at 2.27 to 2.37 Å (N–H···O 141 to 159°)", "S1 and S2": "3 O at 1.45 to 1.47 Å and 1 N at 1.65 Å", "O1, O5 and O6": "1 S at 1.46 to 1.47 Å, 1 Li at 1.92 to 1.96 Å and 2 Cs at 3.20 to 3.56 Å", "O2": "1 S at 1.46 Å and 3 Cs (1 at 3.13, 1 at 3.18 and 1 at 3.19 Å)", "O3": "1 S at 1.45 Å and 1 Cs at 3.61 Å", "O4": "1 S at 1.47 Å and 1 Li at 1.95 Å"}, "shortest_distances_of_other_pairs_Å": {"Cs–S": 3.81}, "lowest_mixture_of_other_formulas": [{"formula": "(NH4)2SO4", "space_group": "Pna2_1", "share_of_atoms": 0.469, "formation_energy_eV_per_atom": -0.886, "structure_is_from": "the Materials Project"}, {"formula": "CsLiSO4", "space_group": "P2_1/c", "share_of_atoms": 0.438, "formation_energy_eV_per_atom": -2.06, "structure_is_from": "the Materials Project"}, {"formula": "N2", "space_group": "Pa-3", "share_of_atoms": 0.062, "formation_energy_eV_per_atom": -0.016, "structure_is_from": "the Materials Project"}, {"formula": "S", "share_of_atoms": 0.031}], "energy_above_that_mixture_meV_per_atom": 73}, "measured": ["Measured at an unlisted temperature: a = 5.535 Å, b = 7.877 Å, c = 9.857 Å, α = 74.07°, β = 76.53° and γ = 87.07° (Zeitschrift für Kristallographie 216, 513, 2001; COD 8103769). The relaxed volume is 1.1% larger. In the measured cell, the relaxed fractional coordinates put every atom but H within 0.14 Å of its measured place, and every H within 0.22 Å. A measured place of H is often rough, above all where it was found with X-rays, which hardly see H and put it too near the atom that it is bonded to.", "Measured: volume 12.56 Å³/atom (diffraction)."], "structure": {"cell": {"a": 5.524, "b": 7.889, "c": 9.917, "alpha": 75.34, "beta": 76.34, "gamma": 87.4}, "sites": [["Cs", "2i", 0.1919, 0.2514, 0.0885], ["Li", "2i", 0.3537, 0.1123, 0.7092], ["N", "2i", 0.1352, 0.605, 0.3489], ["N", "2i", 0.1507, 0.8444, 0.5512], ["H", "2i", 0.0224, 0.4655, 0.6391], ["H", "2i", 0.1099, 0.7731, 0.4857], ["H", "2i", 0.1926, 0.9708, 0.4945], ["H", "2i", 0.2827, 0.5244, 0.3606], ["S", "2i", 0.1976, 0.7429, 0.1882], ["S", "2i", 0.3941, 0.7595, 0.6127], ["O", "2i", 0.0237, 0.1481, 0.8138], ["O", "2i", 0.2439, 0.6482, 0.0764], ["O", "2i", 0.3234, 0.5784, 0.6866], ["O", "2i", 0.3858, 0.2271, 0.507], ["O", "2i", 0.4173, 0.8417, 0.1849], ["O", "2i", 0.4265, 0.867, 0.708]], "relaxed_in": "r²SCAN", "before_relaxation": {"source": "a measured one from the Crystallography Open Database", "space_group": "P-1", "cell": {"a": 5.535, "b": 7.877, "c": 9.857, "alpha": 74.07, "beta": 76.53, "gamma": 87.07}, "sites": [["Cs", "2i", 0.1973, 0.2583, 0.0848], ["Li", "2i", 0.3536, 0.1142, 0.7098], ["N", "2i", 0.1344, 0.6057, 0.3485], ["N", "2i", 0.1515, 0.8435, 0.5524], ["H", "2i", 0.005, 0.44, 0.645], ["H", "2i", 0.106, 0.791, 0.497], ["H", "2i", 0.192, 0.946, 0.489], ["H", "2i", 0.285, 0.54, 0.349], ["S", "2i", 0.1961, 0.7472, 0.1877], ["S", "2i", 0.3922, 0.7558, 0.6162], ["O", "2i", 0.0231, 0.1425, 0.8148], ["O", "2i", 0.2424, 0.6563, 0.0741], ["O", "2i", 0.3152, 0.5783, 0.7009], ["O", "2i", 0.3935, 0.2418, 0.5036], ["O", "2i", 0.4143, 0.8449, 0.1848], ["O", "2i", 0.436, 0.8696, 0.7019]]}}, "notes_on_the_results": {"notes": ["DFT reaches this structure both by itself and after a learned potential has taken the relaxation's first steps. No distortion of lower symmetry was looked for, except any that an order of spins or orbitals brings, so the crystal may be unstable against one.", "Through its 4 O, Li shares corners with 4 S. Through its 1 N and 3 O, each S shares corners with 2 Li. That count leaves out Cs.", "The formation energy is relative to bcc Cs, bcc Li, N₂ molecules, H₂ molecules, orthorhombic S₈ and O₂ molecules.", "The relaxed crystal is itself among the listed phases, one from the Materials Project, and the Materials Project or the COD lists a sample in its space group.", "No moments survive from a start with parallel spins.", "The band gap is indirect, from the zone-boundary point k = (0, 0.5, 0.5) to Γ. The least direct gap lies at Γ. Here k is in the reciprocal axes of the conventional cell."]}, "run_times": {"relaxation_and_ground_state": ["The learned potential PET-MAD, first guess at the structure, which DFT may not use (32 atoms): 19 s on 4 vCPUs (AMD EPYC).", "r²SCAN single point, 3 runs (32 atoms): from 10 s (24 k-points, spin-polarised) to 16 s (96 k-points) on 16 vCPUs (AMD EPYC), summing to 38 s.", "r²SCAN relaxation, 2 runs (32 atoms): 17 s (16 k-points, 9 steps) and 18 s (24 k-points, 8 steps) on 16 vCPUs (AMD EPYC).", "r²SCAN single point with band energies, 2 runs (32 atoms, 24 k-points): 10 s (bands at 29 k-points) and 23 s (bands at 113 k-points) on 16 vCPUs (AMD EPYC).", "Together these used 30 vCPU-minutes."]}}